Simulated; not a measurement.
{"formula": "TlAuI2Br6", "space_group": "P-1", "property": "Mössbauer parameters", "of": {"nucleus": "197Au"}, "method": {"name": "r²SCAN+rVV10", "program": "dft", "known_error": "Those of linear gold(I) were 11 to 38% too small, and those of square-planar gold(III) up to 1.9 mm/s off, most of all where the measured one is near zero."}, "notes": ["Spin–orbit coupling is left out, which can move the gradients at and beside Tl, Au and I. In our tests it moved some heavy elements' by next to nothing, and Bi's in Bi₂Se₃ by over half.", "The remaining notes are on the crystal's structure and ground state.", "With spin–orbit coupling a gap in r²SCAN+rVV10 is usually too narrow, so it needn't be nearer the real one than the gap without."], "caution": "The crystal's structure or ground state is in some doubt; see the notes after the results.", "structure": {"cell": {"a": 5.671, "b": 7.11, "c": 9.868, "alpha": 107.18, "beta": 98.3, "gamma": 105.86}, "sites": [["Tl", "1a", 0, 0, 0], ["Au", "1g", 0, 0.5, 0.5], ["I", "2i", 0.3036, 0.7353, 0.1697], ["Br", "2i", 0.18, 0.8149, 0.4434], ["Br", "2i", 0.222, 0.3, 0.3522], ["Br", "2i", 0.3932, 0.6963, 0.9112]], "relaxed_in": "r²SCAN+rVV10", "starting_structure": "a calculated one from the Alexandria database"}, "values": {"sites": {"Au": {"isomer_shift_mm_per_s": null, "quadrupole_splitting_mm_per_s": -0.55, "Vzz_1e21_V_per_m2": -5.04, "asymmetry": 0.39, "Vzz_axis": "towards a neighbouring Br"}}}, "ground_state": {"method": "r²SCAN+rVV10", "program": "dft", "energy_above_hull_meV_per_atom": 46, "magnetic_order": "none"}, "notes_on_the_results": {"notes": ["The parameters are for atoms at rest. Velocities are for the γ ray of 77.3 keV. The splitting has the sign of eQVzz, for the ground level's tabulated quadrupole moment Q of +547 mb (Stone, IAEA, INDC(NDS)-0833, 2021).", "At Au the isomer shift comes out as +0.51 mm/s.", "By Löwdin's projections in the DFT code, Au's d orbitals hold 9.37 electrons, and dxy + dx²−y² − (dxz + dyz)/2 − dz² is +0.25, with z along the axis of Vzz. These counts move charge from anions to cations, so they compare only between sites with like neighbours, and to about 0.03 electron. A positive imbalance makes Vzz more positive, but uneven p orbitals, which aren't counted, often outweigh it.", "The isomer shift is against a source in Pt, from the density at the nucleus by a straight line that is fitted to the measured shifts of 12 sites. It misses those by nearly a fifth of their range, so the shift isn't given as a value.", "The remaining notes are on the crystal's structure and ground state.", "In our tests on compounds of Rh, Ir, Pd, Pt or Au with oxygen or a halogen, so narrow a gap in r²SCAN+rVV10 was typically 45 to 65% narrower than HSE06's, which may itself be too wide."]}, "run_times": {"this_property": ["r²SCAN+rVV10 single point with electric field gradients (10 atoms, 120 k-points): 61 s on 4 vCPUs (Intel Xeon).", "r²SCAN+rVV10 single point (10 atoms, 120 k-points): 11 s on 16 vCPUs (Intel Xeon).", "Together these used 7.0 vCPU-minutes."]}}